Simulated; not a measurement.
{"formula": "Na3LiCoTeO6", "space_group": "C2", "property": "refractive index and optical absorption", "method": {"name": "r²SCAN+U by independent particles, moved to HSE06's gap, without excitons, local fields, phonons or spin–orbit coupling", "program": "dft", "known_error": "We have no test on magnets, and in our tests on 54 other crystals with direct gaps over 1.2 eV, it missed the refractive index measured below the gap by 3% on average."}, "notes": ["In a magnet one shift for all transitions is crude, and those within an ion's own shell, which colour many such crystals, are missing. If p, d or f levels of Te form a band edge, spin–orbit coupling mixes them, which can brighten a weak or forbidden transition, though not one that parity forbids, and can shrink the spread between polarisations.", "The onsets share the error of HSE06's gap. In our tests on 44 magnetic insulators of 3d metals, HSE06 missed the measured gap, mostly an edge of absorption, by 0.7 eV on average, and was usually too wide.", "The remaining notes are on the crystal's structure and ground state.", "In our tests on oxides, the gap in r²SCAN with a U missed measured ones by 0.5 eV on average, and was about as often too wide as too narrow.", "r²SCAN+U can choose the wrong magnetic order, or give one to a crystal that really has none."], "caution": "The crystal's structure or ground state is in some doubt; see the notes after the results.", "structure": {"cell": {"a": 5.333, "b": 9.218, "c": 5.604, "beta": 108.81}, "sites": [["Na", "2a", 0, 0, 0], ["Na", "2a", 0, 0.3189, 0], ["Na", "2a", 0, 0.6717, 0], ["Li", "2b", 0, 0.1623, 0.5], ["Co", "2b", 0, 0.8307, 0.5], ["Te", "2b", 0, 0.4967, 0.5], ["O", "4c", 0.2139, 0.6504, 0.7068], ["O", "4c", 0.2254, 0.3462, 0.7062], ["O", "4c", 0.2334, 0.4932, 0.2959]], "relaxed_in": "r²SCAN+U (U = 2.3 eV on Co)", "starting_structure": "a calculated one from the Open Quantum Materials Database"}, "values": {"refractive_index_at_long_wavelengths": 1.79, "electronic_permittivity": 3.19, "refractive_index_at_589_nm": 1.82, "refractive_index_at_589_nm_by_polarisation": {"perpendicular to the ab plane": 1.78, "along b": 1.84, "along a": 1.84}, "birefringence_at_long_wavelengths": 0.055, "birefringence_at_589_nm": 0.061, "abbe_number": 36, "onset_of_direct_absorption_at_1_per_μm_eV": 4.19, "onset_above_band_gap_eV": 0.77, "onset_of_direct_absorption_at_10_per_μm_eV": 5.16, "direct_absorption_at_589_nm_per_μm": 0, "efficiency_of_an_ideal_solar_cell_0.5_μm_thick_by_direct_absorption_percent": 0.1}, "ground_state": {"method": "r²SCAN+U", "program": "dft", "energy_above_hull_meV_per_atom": 0, "magnetic_order": "ferromagnetic", "kind_of_order_is_decided_in_this_method": false}, "notes_on_the_results": {"notes": ["Every transition is moved up by 0.79 eV, which makes the least direct gap 3.48 eV, as in HSE06. The band gap in HSE06 is 3.43 eV, and without a phonon or the flip of a spin nothing is absorbed between the two.", "The transition across r²SCAN+U's least direct gap, at Γ, is weak: its Kane energy 2|p|²/m is 0.02 eV, as a mean over polarisations. The first transition at that point whose mean Kane energy is 1 eV or more lies 1.38 eV higher.", "Direct absorption that is under 1 per μm, but can still matter in a thick piece, begins at the least direct gap of 3.48 eV.", "Some polarisation reaches 1 per μm at 4.13 eV, and at 4.86 eV all of them do, a spread of 0.73 eV. The first polarisation lies at 21° from a and the last nearly perpendicular to the ab plane, 63° apart. In between, the strongest absorption falls back to 1.6 per μm, at 4.72 eV.", "Up to 10 eV, the mean ε₂, smoothed by 0.1 eV, has peaks of 2.3 at 6.9 eV and 2.0 at 7.6 eV.", "The remaining notes are on the crystal's structure and ground state.", "The magnetic order is undecided, since the lowest states are too close to rank with confidence."]}, "run_times": {"this_property": ["HSE06 single point with band energies (12 atoms, 63 k-points, bands at 5 k-points, spin-polarised): 61 s on 16 vCPUs (Intel Xeon).", "r²SCAN+U single point with independent-particle optics (12 atoms, 288 k-points, 88 bands, k·p interpolation between the k-points, spin-polarised): 57 s on 16 vCPUs (Intel Xeon).", "r²SCAN+U single point with independent-particle optics (12 atoms, 288 k-points, 1 k-point for the optics, 23 empty bands, spin-polarised): 65 s on 16 vCPUs (Intel Xeon).", "Together these used 49 vCPU-minutes."]}}